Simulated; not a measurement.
{"material": "TiAl₃ on GaN(10-10)", "family": "contacts to nitride semiconductors", "design": {"semiconductor": "GaN", "face": "(10-10)", "contact": "TiAl3"}, "name": "TiAl₃ on GaN(10-10)", "semiconductor": "GaN", "semiconductor_face": "(10-10)", "contact": "TiAl3", "contact_structure": "D0₂₂", "contact_space_group": "I4/mmm", "spin": "none, so any magnetic order is left out", "terminating_element": null, "segregated_element": null, "method": "Periodic cells of alternating semiconductor and contact, each with two interfaces and its own orientation of the contact, which takes the strain. The learned potential PET-MAD chose each cell's endings and arrangement. Our DFT code then relaxed all but the semiconductor's middle in r²SCAN (PAW, 480 eV). A barrier joins r²SCAN's Fermi level to the bulk's HSE06 band edges through the electrostatic potential in that middle, with spin–orbit coupling in the valence edge. It and the interface energy are means of the cell's two interfaces. The interface energy is against the bulk semiconductor and the strained contact, whose strain energy is the learned potential's, at the chemical potentials given, which are in the middle of any range that is left free, and against the pure element for any added atoms. That with no reservoir has each cell at the potentials that favour it least, of those that the two crystals allow. A relaxation has settled once its forces are under 0.12 eV/Å and the next step promises under 0.03 eV, or once they are under 0.35 eV/Å and two steps have gained under 0.03 eV.", "check_against_measurements": {"summary": "This method failed its comparison with measurements on such contacts. Against published electron barriers of 13 contacts on GaN and AlN, it was 1.16 eV off (root mean square), though studies of n-type and p-type layers differ by more than that among themselves. Within one study, the difference between two contacts was 1.00 eV off, which is worse than the 0.42 eV of predicting none. AlGaN₂, BN, most compounds and interface energies are unchecked. That comparison came before the search was made to favour stoichiometric faces, and a rerun of most of its cases was still worse than predicting none. The calculated gaps of GaN and AlN are 3.15 and 5.61 eV, against a measured 3.43 (Liu et al., MRS Proceedings) and 6.02 (Physical Review B 82, 075208, 2010). So these values are this method's, and aren't known to be a real contact's.", "properties": {}}, "notes": ["with one cell, the barrier is that of the arrangement found, and another search could give a different one", "every interface is clean and at 0 K; the search lets the outer 3 to 4 Å of each crystal mix, which for a reactive metal can take up most or all of the contact, as that may be only 11 Å thick", "the search is short and can miss the lowest arrangement, and the barriers have no image lowering or band bending", "the k-mesh is shifted to leave out the zone's centre, so states at a band's very edge aren't sampled; a negative barrier means that the Fermi level lies in the band, and its size is rough", "VASP supplied the band edges' small steps from the k-mesh to the true extrema, and the spin–orbit shift", "in choosing the cells, any more or less N than a stoichiometric face has was priced at whichever end of the semiconductor's range of chemical potentials favours it least"], "caution": "Some of these results are doubtful; see the notes after them.", "electron_barrier_eV": 0.52, "hole_barrier_eV": 2.63, "hse06_band_gap_eV": 3.15, "interface_energy_J_per_m2": 0.4, "interface_energy_with_no_reservoir_J_per_m2": 1.12, "values_are": "means over the cells", "cells_without_a_result": 0, "barrier_standard_error_eV": 0.32, "barrier_standard_error_is": "from the difference between a cell's two interfaces", "chemical_potentials_against_the_elements_eV": {"Ga": -0.65, "N": -0.65, "Ti": -0.87, "Al": -0.29}, "cells": [{"contact_face": "(112)", "contact_strains_percent": [-4.0, -5.5], "area_angstrom2": 49.7, "formula": "Al34Ga45N50Ti10", "electron_barrier_eV": 0.52, "hole_barrier_eV": 2.63, "interface_energy_J_per_m2": 0.4, "rough_electron_barriers_at_the_semiconductors_upper_and_lower_faces_from_the_field_in_its_middle_eV": [0.2, 0.84], "k_mesh": [6, 4, 1], "largest_force_eV_per_angstrom": 0.117, "relaxation_settled": true, "thickest_mixed_layer_angstrom": 0.8, "contact_atoms": 44, "contact_atoms_over_3.6_angstrom_from_the_semiconductors": 25, "structure_from_the_learned_potential": {"lattice_angstrom": [[0.0, 5.194, 0.0], [-9.565, 0.0, 0.0], [0.679, 1.55, 35.509]], "species": ["Al", "Al", "Al", "Al", "Al", "Al", "Ti", "Ti", "Al", "N", "Al", "Al", "Al", "N", "Ga", "Ga", "N", "N", "N", "N", "N", "Ga", "Ga", "Ga", "Ga", "Ga", "N", "N", "N", "Ga", "N", "N", "Ga", "Ga", "Ga", "N", "N", "N", "N", "Ga", "Ga", "Ga", "Ga", "N", "Ga", "N", "Ga", "N", "Ga", "N", "Ga", "N", "Ga", "N", "Ga", "N", "Ga", "N", "Ga", "N", "Ga", "N", "Ga", "N", "Ga", "N", "Ga", "N", "Ga", "N", "Ga", "N", "Ga", "N", "Ga", "N", "Ga", "N", "Ga", "N", "Ga", "N", "Ga", "N", "Ga", "N", "Ga", "N", "Ga", "N", "Ga", "Ga", "Ga", "N", "N", "N", "N", "Ga", "N", "N", "Ga", "Ga", "Al", "Al", "N", "Ga", "N", "N", "N", "Al", "Ti", "Ti", "Al", "Al", "Al", "Al", "Al", "Al", "Ti", "Al", "Ti", "Al", "Al", "Al", "Al", "Al", "Al", "Al", "Al", "Ti", "Ti", "Al", "Al", "Al", "Al", "Al", "Al", "Ti", "Ti"], "cartesian_positions_angstrom": [[-0.393, 0.204, -15.26], [-7.576, 4.114, -15.163], [-7.597, 1.533, -15.229], [-2.816, 4.078, -15.15], [-5.167, 0.208, -15.186], [-2.827, 1.511, -15.132], [-5.287, 2.805, -14.899], [-0.411, 2.798, -14.828], [-6.329, 0.505, -12.872], [-0.035, 2.724, -12.856], [-3.177, 5.173, -12.749], [-9.566, 0.825, -12.757], [-8.09, 3.42, -12.051], [-7.976, 0.13, -12.022], [-4.677, 2.673, -12.062], [-1.878, 2.686, -11.955], [-1.654, 0.644, -11.878], [-4.739, 0.604, -11.894], [-7.964, 3.208, -10.182], [-4.781, 3.221, -10.139], [-1.602, 3.239, -10.088], [-4.771, 5.17, -10.068], [-1.606, 5.185, -10.056], [-7.958, 5.199, -10.031], [-6.376, 2.587, -9.234], [-9.562, 2.589, -9.217], [-9.56, 0.638, -9.188], [-6.369, 0.636, -9.185], [-3.194, 0.636, -9.156], [-3.2, 2.588, -9.172], [-6.38, 3.229, -7.388], [-9.56, 3.232, -7.377], [-9.564, 5.186, -7.333], [-6.374, 5.184, -7.334], [-3.19, 5.186, -7.322], [-3.194, 3.232, -7.347], [-7.97, 0.636, -6.436], [-1.59, 0.637, -6.433], [-4.788, 0.637, -6.429], [-7.968, 2.593, -6.444], [-1.59, 2.594, -6.438], [-4.791, 2.593, -6.435], [-4.784, -0.002, -4.587], [-4.786, 3.237, -4.604], [-1.593, -0.001, -4.589], [-1.593, 3.237, -4.606], [-7.97, -0.002, -4.591], [-7.971, 3.235, -4.61], [-6.377, 2.599, -3.682], [-6.377, 0.642, -3.682], [-3.188, 2.599, -3.682], [-3.188, 0.642, -3.682], [0.0, 2.599, -3.682], [0.0, 0.642, -3.682], [-3.188, 0.002, -1.841], [-3.188, 3.239, -1.841], [0.0, 0.002, -1.841], [0.0, 3.239, -1.841], [-6.377, 0.002, -1.841], [-6.377, 3.239, -1.841], [-4.783, 2.599, -0.92], [-4.783, 0.642, -0.92], [-1.594, 2.599, -0.92], [-1.594, 0.642, -0.92], [-7.971, 2.599, -0.92], [-7.971, 0.642, -0.92], [-1.594, 0.002, 0.92], [-1.594, 3.239, 0.92], [-7.971, 0.002, 0.92], [-7.971, 3.239, 0.92], [-4.783, 0.002, 0.92], [-4.783, 3.239, 0.92], [-3.188, 2.599, 1.841], [-3.188, 0.642, 1.841], [0.0, 2.599, 1.841], [0.0, 0.642, 1.841], [-6.377, 2.599, 1.841], [-6.377, 0.642, 1.841], [0.0, 0.002, 3.682], [0.0, 3.239, 3.682], [-6.377, 0.002, 3.682], [-6.377, 3.239, 3.682], [-3.188, 0.002, 3.682], [-3.188, 3.239, 3.682], [-1.59, 2.598, 4.584], [-1.592, 0.641, 4.61], [-7.971, 2.602, 4.595], [-7.969, 0.642, 4.619], [-4.785, 2.6, 4.58], [-4.788, 0.645, 4.602], [-4.797, 5.196, 6.408], [-1.578, 5.188, 6.422], [-7.972, 5.199, 6.44], [-4.79, 3.243, 6.442], [-1.584, 3.229, 6.45], [-7.97, 3.242, 6.465], [-3.207, 0.638, 7.323], [-3.193, 2.587, 7.314], [-9.555, 0.635, 7.378], [-6.374, 0.666, 7.387], [-6.374, 2.617, 7.358], [-9.559, 2.589, 7.37], [-3.17, 5.187, 9.046], [-6.304, 0.077, 9.144], [-3.133, 3.275, 9.168], [-9.532, 5.228, 9.226], [-6.355, 3.353, 9.186], [-0.04, 3.211, 9.259], [-1.666, 0.714, 9.91], [-1.619, 2.592, 10.101], [-4.724, 3.186, 10.327], [-7.961, 3.21, 10.344], [-7.8, 0.644, 11.204], [-4.88, 0.58, 11.263], [-2.208, 5.258, 11.556], [-6.249, 2.928, 12.949], [-1.452, 3.048, 13.083], [-8.639, 4.31, 13.142], [-3.774, 1.644, 13.43], [-3.94, 4.233, 13.338], [-8.587, 1.74, 13.459], [-6.245, 0.444, 13.573], [-1.341, 0.512, 13.781], [-7.24, 1.734, 15.736], [-2.501, 1.744, 15.8], [-4.893, 3.013, 15.649], [-9.68, 3.059, 15.603], [-4.848, 0.398, 15.77], [-9.588, 0.433, 15.878], [-2.483, 4.333, 15.748], [-7.254, 4.323, 15.686], [-5.873, 4.352, 18.083], [-1.097, 4.347, 18.097], [-3.505, 0.459, 18.094], [-8.262, 0.452, 18.094], [-3.518, 3.05, 18.059], [-8.302, 3.041, 17.981], [-1.126, 1.756, 18.062], [-5.899, 1.757, 18.032]]}, "structure_relaxed_in_r2scan": {"lattice_angstrom": [[0.0, 5.194, 0.0], [-9.565, 0.0, 0.0], [0.83, 1.504, 35.53]], "species": ["Al", "Al", "Al", "Al", "Al", "Al", "Ti", "Ti", "Al", "N", "Al", "Al", "Al", "N", "Ga", "Ga", "N", "N", "N", "N", "N", "Ga", "Ga", "Ga", "Ga", "Ga", "N", "N", "N", "Ga", "N", "N", "Ga", "Ga", "Ga", "N", "N", "N", "N", "Ga", "Ga", "Ga", "Ga", "N", "Ga", "N", "Ga", "N", "Ga", "N", "Ga", "N", "Ga", "N", "Ga", "N", "Ga", "N", "Ga", "N", "Ga", "N", "Ga", "N", "Ga", "N", "Ga", "N", "Ga", "N", "Ga", "N", "Ga", "N", "Ga", "N", "Ga", "N", "Ga", "N", "Ga", "N", "Ga", "N", "Ga", "N", "Ga", "N", "Ga", "N", "Ga", "Ga", "Ga", "N", "N", "N", "N", "Ga", "N", "N", "Ga", "Ga", "Al", "Al", "N", "Ga", "N", "N", "N", "Al", "Ti", "Ti", "Al", "Al", "Al", "Al", "Al", "Al", "Ti", "Al", "Ti", "Al", "Al", "Al", "Al", "Al", "Al", "Al", "Al", "Ti", "Ti", "Al", "Al", "Al", "Al", "Al", "Al", "Ti", "Ti"], "cartesian_positions_angstrom": [[-0.532, 0.233, -15.276], [-7.675, 4.123, -15.214], [-7.71, 1.551, -15.3], [-2.922, 4.069, -15.153], [-5.27, 0.201, -15.247], [-2.93, 1.519, -15.147], [-5.452, 2.796, -14.904], [-0.504, 2.832, -14.741], [-6.314, 0.574, -12.899], [-0.046, 2.732, -12.811], [-3.143, 5.186, -12.771], [-9.565, 0.835, -12.751], [-8.068, 3.435, -12.079], [-7.96, 0.147, -12.028], [-4.622, 2.669, -12.073], [-1.879, 2.682, -11.918], [-1.636, 0.633, -11.854], [-4.714, 0.604, -11.905], [-7.951, 3.219, -10.192], [-4.769, 3.226, -10.13], [-1.59, 3.246, -10.052], [-4.758, 5.177, -10.087], [-1.593, 5.191, -10.046], [-7.946, 5.205, -10.049], [-6.363, 2.595, -9.245], [-9.542, 2.595, -9.226], [-9.54, 0.644, -9.179], [-6.358, 0.642, -9.188], [-3.187, 0.642, -9.145], [-3.196, 2.593, -9.169], [-6.374, 3.232, -7.383], [-9.548, 3.234, -7.37], [-9.553, 5.189, -7.34], [-6.367, 5.188, -7.347], [-3.186, 5.189, -7.326], [-3.189, 3.237, -7.331], [-7.96, 0.639, -6.432], [-1.582, 0.64, -6.43], [-4.784, 0.64, -6.424], [-7.96, 2.595, -6.446], [-1.582, 2.596, -6.443], [-4.788, 2.595, -6.437], [-4.784, -0.002, -4.593], [-4.785, 3.238, -4.596], [-1.592, -0.001, -4.595], [-1.591, 3.238, -4.599], [-7.969, -0.001, -4.597], [-7.97, 3.237, -4.601], [-6.377, 2.599, -3.682], [-6.377, 0.642, -3.682], [-3.188, 2.599, -3.682], [-3.188, 0.642, -3.682], [0.0, 2.599, -3.682], [0.0, 0.642, -3.682], [-3.188, 0.002, -1.841], [-3.188, 3.239, -1.841], [0.0, 0.002, -1.841], [0.0, 3.239, -1.841], [-6.377, 0.002, -1.841], [-6.377, 3.239, -1.841], [-4.783, 2.599, -0.92], [-4.783, 0.642, -0.92], [-1.594, 2.599, -0.92], [-1.594, 0.642, -0.92], [-7.971, 2.599, -0.92], [-7.971, 0.642, -0.92], [-1.594, 0.002, 0.92], [-1.594, 3.239, 0.92], [-7.971, 0.002, 0.92], [-7.971, 3.239, 0.92], [-4.783, 0.002, 0.92], [-4.783, 3.239, 0.92], [-3.188, 2.599, 1.841], [-3.188, 0.642, 1.841], [0.0, 2.599, 1.841], [0.0, 0.642, 1.841], [-6.377, 2.599, 1.841], [-6.377, 0.642, 1.841], [0.0, 0.002, 3.682], [0.0, 3.239, 3.682], [-6.377, 0.002, 3.682], [-6.377, 3.239, 3.682], [-3.188, 0.002, 3.682], [-3.188, 3.239, 3.682], [-1.59, 2.6, 4.598], [-1.591, 0.644, 4.605], [-7.972, 2.602, 4.605], [-7.968, 0.644, 4.613], [-4.785, 2.601, 4.588], [-4.787, 0.648, 4.589], [-4.794, 5.199, 6.404], [-1.574, 5.198, 6.44], [-7.975, 5.204, 6.451], [-4.789, 3.246, 6.432], [-1.583, 3.241, 6.443], [-7.968, 3.247, 6.459], [-3.209, 0.648, 7.311], [-3.192, 2.602, 7.334], [-9.551, 0.652, 7.378], [-6.368, 0.658, 7.377], [-6.372, 2.613, 7.37], [-9.558, 2.608, 7.391], [-3.202, 5.215, 9.052], [-6.282, 0.058, 9.138], [-3.13, 3.31, 9.158], [-9.529, 5.273, 9.263], [-6.345, 3.334, 9.188], [-0.053, 3.254, 9.24], [-1.689, 0.752, 9.894], [-1.62, 2.631, 10.109], [-4.716, 3.158, 10.336], [-7.971, 3.206, 10.344], [-7.79, 0.658, 11.154], [-4.926, 0.57, 11.249], [-2.261, 5.346, 11.541], [-6.268, 2.97, 12.961], [-1.46, 3.074, 12.989], [-8.65, 4.337, 13.1], [-3.79, 1.679, 13.391], [-3.967, 4.26, 13.31], [-8.572, 1.77, 13.413], [-6.256, 0.469, 13.578], [-1.318, 0.551, 13.746], [-7.285, 1.692, 15.738], [-2.537, 1.707, 15.788], [-4.918, 2.984, 15.634], [-9.716, 3.019, 15.578], [-4.872, 0.376, 15.769], [-9.619, 0.383, 15.876], [-2.501, 4.298, 15.66], [-7.275, 4.28, 15.626], [-5.872, 4.315, 18.047], [-1.111, 4.303, 18.099], [-3.496, 0.417, 18.063], [-8.279, 0.415, 18.087], [-3.514, 3.013, 18.036], [-8.329, 3.0, 17.954], [-1.149, 1.711, 18.027], [-5.917, 1.721, 18.018]]}}], "notes_on_the_results": {"notes": ["in cell 1 the two interfaces together hold much more N than the semiconductor's formula gives, as the search could add and remove atoms; a real contact with less N to draw on could have another barrier", "at electron barriers under 0.29 eV the Fermi level is inside r²SCAN's own conduction band, whose electrons may hold the barrier up", "the search could add or remove atoms at the chemical potentials given, as if from a reservoir, and the interface energy includes what that gained; had the two crystals been their only source, with pure elements left over, the same cells would give 1.12 J/m², or less if those elements reacted in turn"]}, "run_times": ["structure search with the learned potential PET-MAD (139 atoms): 721 s on 16 vCPUs (AMD EPYC).", "r²SCAN relaxation in our DFT code (139 atoms): 151 s on 16 vCPUs (AMD EPYC).", "r²SCAN single point in our DFT code (139 atoms): 1,734 s on 16 vCPUs (Intel Xeon)."]}